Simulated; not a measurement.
{"material": "amorphous Ti₀.₇Al₀.₃O₁.₈₅ on SiGe₃", "family": "amorphous insulators on silicon, germanium and other cubic channels", "design": {"channel": "SiGe3", "host": "Ti", "guest": "Al", "share": 0.3, "nitrogen": 0}, "what": "one periodic stack of amorphous Ti₀.₇Al₀.₃O₁.₈₅ and SiGe₃(001), with two interfaces", "formula": "Al14Ti32Ge64O101Si24", "method": "A stack is periodic, with two abrupt interfaces on SiGe₃(001), and has no native oxide, interlayer, hydrogen or fixed charge. The insulator has just enough extra anions to take the electrons of the faces' cut bonds. The channel is an unstrained, ordered cell of eight atoms, and not a random alloy. The insulator was melted and quenched between the faces by the learned potential PET-MAD, with every mass set to 25 u, under restraints that keep the channel whole, its back bonds free of anions, the anions apart and the film unpolarised. Then r²SCAN relaxed it for up to about eight steps at one k-point, with the channel's inner planes held, and lined up the two sides by the potentials at their atoms. The insulator's edges are medians over 6 cells of the glass alone, which PET-MAD quenched and r²SCAN relaxed. They are from PBE0 with 1/ε∞ of exact exchange, in one snapshot of PET-MAD's zero-point and 300 K vibrations. The channel's edges are HSE06's at r²SCAN's lattice, with the valence edge raised as spin–orbit coupling raises r²SCAN's. The code is our DFT code, but for the channel's lattice and spin–orbit shift and the glass's ε∞, which are VASP's.", "check_against_measurements": {"summary": "This method failed its check, against internal photoemission from one group on 12 channels and photoemission from seven groups on silicon. Between channels, a change in the insulator's conduction edge over the channel's valence edge was 0.68 eV off (root mean square), where 0.5 was allowed and predicting no change gives 0.70. A change of insulator was 0.69 eV off for electrons, against 0.64, and 0.87 for holes, against 0.92. Without silica, both were about twice as far off as predicting no change. Against internal photoemission, the conduction edges of insulators other than silica lay 0.5 eV too low on silicon, on average, and 0.5 eV too high on germanium. Barriers for holes were 0.7 eV too high on average, and Al₂O₃'s and HfO₂'s on silicon 0.9 to 2.3 eV too high. Nine of the alloy channels weren't compared, SiGe among them. The channel's gap, which the barrier for electrons subtracts, is unchecked, as are the density, the permittivity and the bonds.", "properties": {}}, "caveats": ["The potential feels no long-range field, and it sets where the ions near the interface end up, and so the interface's dipole. Melting eight pairs again in r²SCAN moved their mean barriers by up to 0.7 eV, and the standard errors leave that out.", "A stack has a gap if r²SCAN gives it over 0.3 eV at its one k-point. The others are averaged in, and the mean is unsound if they are the majority.", "By our own rule, a cell is partly crystallised if its cations' strongest Bragg peak is over half a perfect crystal's. Glassy ones have 0.15 to 0.4 of it, and some lie between.", "The hybrid's gaps of these glasses can miss those of real films by about 2 eV either way. Silica's is 9.9 eV against a measured 8.9 (Afanas'ev and Stesmans, 2000)."], "this_stack": {"electron_barrier_ev": 1.103, "hole_barrier_ev": 3.37, "r2scan_gap_at_one_k_point_ev": 0.338}, "mean_of_all_stacks": {"electron_barrier_ev": 0.985, "hole_barrier_ev": 3.488, "percent_with_a_gap": 90.0}, "partly_crystallised": false, "strongest_bragg_peak_of_the_cations": 0.198, "mean_atom_of_the_channel_faces": {"bonds_to_insulator_anions": 1.938, "bonds_to_insulator_cations": 0.0, "bonds_along_the_face": 0.0, "share_with_under_four_bonds": 0.125}, "largest_force_left_ev_angstrom": 0.117, "quench_ps": 14.1, "structure_from_learned_potential": {"lattice_angstrom": [[11.229, 0.0, 0.0], [0.0, 11.229, 0.0], [0.0, 0.0, 31.569]], "sites_fractional": [["Ge", 0.0124, 0.0096, 0.4299], ["Ge", 0.204, 0.2436, 0.4494], ["Ge", 0.0396, 0.541, 0.4493], ["Ge", 0.2576, 0.7638, 0.4556], ["Ge", 0.5445, 0.0318, 0.4487], ["Ge", 0.7665, 0.2413, 0.4388], ["Ge", 0.5158, 0.5203, 0.4411], ["Ge", 0.7221, 0.741, 0.4424], ["Ge", 0.3777, 0.1348, 0.4088], ["Ge", 0.3656, 0.6334, 0.4016], ["Ge", 0.8806, 0.1296, 0.3884], ["Ge", 0.8783, 0.63, 0.4034], ["Si", 0.1295, 0.3929, 0.3999], ["Si", 0.1384, 0.8638, 0.3982], ["Si", 0.6359, 0.3807, 0.4004], ["Si", 0.6212, 0.8825, 0.3977], ["Si", 0.2566, 0.0026, 0.3592], ["Si", 0.2547, 0.5041, 0.3558], ["Si", 0.7478, 0.9983, 0.3539], ["Si", 0.7566, 0.5022, 0.3573], ["Ge", 0.0107, 0.2647, 0.3537], ["Ge", 0.0024, 0.751, 0.3562], ["Ge", 0.5033, 0.2546, 0.359], ["Ge", 0.4969, 0.7524, 0.3564], ["Ge", 0.1264, 0.1236, 0.3112], ["Ge", 0.3736, 0.3764, 0.3112], ["Ge", 0.1264, 0.6236, 0.3112], ["Ge", 0.3736, 0.8764, 0.3112], ["Ge", 0.6264, 0.1236, 0.3112], ["Ge", 0.8736, 0.3764, 0.3112], ["Ge", 0.6264, 0.6236, 0.3112], ["Ge", 0.8736, 0.8764, 0.3112], ["Ge", 0.0014, 0.9986, 0.2658], ["Ge", 0.2486, 0.2514, 0.2658], ["Ge", 0.0014, 0.4986, 0.2658], ["Ge", 0.2486, 0.7514, 0.2658], ["Ge", 0.5014, 0.9986, 0.2658], ["Ge", 0.7486, 0.2514, 0.2658], ["Ge", 0.5014, 0.4986, 0.2658], ["Ge", 0.7486, 0.7514, 0.2658], ["Ge", 0.3736, 0.1236, 0.2213], ["Ge", 0.3736, 0.6236, 0.2213], ["Ge", 0.8736, 0.1236, 0.2213], ["Ge", 0.8736, 0.6236, 0.2213], ["Si", 0.1264, 0.3764, 0.2213], ["Si", 0.1264, 0.8764, 0.2213], ["Si", 0.6264, 0.3764, 0.2213], ["Si", 0.6264, 0.8764, 0.2213], ["Si", 0.2486, 0.9986, 0.1779], ["Si", 0.2486, 0.4986, 0.1779], ["Si", 0.7486, 0.9986, 0.1779], ["Si", 0.7486, 0.4986, 0.1779], ["Ge", 0.0014, 0.2514, 0.1778], ["Ge", 0.0014, 0.7514, 0.1778], ["Ge", 0.5014, 0.2514, 0.1778], ["Ge", 0.5014, 0.7514, 0.1778], ["Ge", 0.1264, 0.1236, 0.1334], ["Ge", 0.3736, 0.3764, 0.1334], ["Ge", 0.1264, 0.6236, 0.1334], ["Ge", 0.3736, 0.8764, 0.1334], ["Ge", 0.6264, 0.1236, 0.1334], ["Ge", 0.8736, 0.3764, 0.1334], ["Ge", 0.6264, 0.6236, 0.1334], ["Ge", 0.8736, 0.8764, 0.1334], ["Ge", 0.9985, 0.9984, 0.0876], ["Ge", 0.2535, 0.2441, 0.0869], ["Ge", 0.0007, 0.4966, 0.0853], ["Ge", 0.2479, 0.7507, 0.0866], ["Ge", 0.5, 0.9975, 0.0861], ["Ge", 0.749, 0.2535, 0.086], ["Ge", 0.4998, 0.4951, 0.0878], ["Ge", 0.7539, 0.7465, 0.0871], ["Ge", 0.3659, 0.1099, 0.0382], ["Ge", 0.363, 0.6095, 0.0442], ["Ge", 0.8679, 0.1177, 0.0432], ["Ge", 0.8517, 0.6014, 0.0378], ["Si", 0.1285, 0.3674, 0.0441], ["Si", 0.1234, 0.8787, 0.0419], ["Si", 0.6163, 0.37, 0.0409], ["Si", 0.6357, 0.8778, 0.0449], ["Si", 0.2126, 0.0175, 0.992], ["Si", 0.2723, 0.4552, 0.9993], ["Si", 0.726, 0.0217, 0.9975], ["Si", 0.6819, 0.5088, 0.9882], ["Ge", 0.0113, 0.2291, 0.0009], ["Ge", 0.0005, 0.7312, 0.0073], ["Ge", 0.4994, 0.2363, 0.9953], ["Ge", 0.5101, 0.7351, 0.0106], ["O", 0.5537, 0.6486, 0.7584], ["O", 0.6773, 0.1977, 0.8114], ["O", 0.248, 0.9564, 0.948], ["O", 0.4779, 0.5602, 0.8989], ["O", 0.3814, 0.3687, 0.992], ["Ti", 0.9323, 0.4978, 0.8475], ["O", 0.9674, 0.1672, 0.5499], ["O", 0.9151, 0.3921, 0.5674], ["O", 0.673, 0.9752, 0.8792], ["O", 0.7598, 0.8088, 0.4888], ["O", 0.1373, 0.1054, 0.4371], ["Ti", 0.981, 0.3121, 0.5199], ["O", 0.0423, 0.2154, 0.856], ["Ti", 0.7464, 0.7115, 0.8418], ["O", 0.1288, 0.1328, 0.6841], ["O", 0.8027, 0.5397, 0.7246], ["Ti", 0.0635, 0.3219, 0.7696], ["O", 0.9294, 0.9819, 0.7157], ["O", 0.0785, 0.3463, 0.6474], ["Ti", 0.3392, 0.2839, 0.7643], ["O", 0.5269, 0.2306, 0.747], ["O", 0.8685, 0.2915, 0.4781], ["O", 0.3266, 0.7627, 0.6542], ["Ti", 0.9133, 0.793, 0.5908], ["Al", 0.3315, 0.8339, 0.9341], ["O", 0.0406, 0.681, 0.9574], ["Ti", 0.115, 0.5986, 0.5427], ["O", 0.862, 0.4456, 0.6432], ["O", 0.2022, 0.5005, 0.9576], ["O", 0.9942, 0.6337, 0.8764], ["O", 0.7764, 0.7982, 0.7435], ["O", 0.6244, 0.1159, 0.9879], ["O", 0.6679, 0.6532, 0.6575], ["Ti", 0.1812, 0.3774, 0.8588], ["O", 0.8952, 0.8252, 0.8055], ["Al", 0.8038, 0.3969, 0.7523], ["O", 0.5582, 0.2392, 0.5114], ["Al", 0.5293, 0.3859, 0.5282], ["O", 0.2168, 0.0468, 0.8391], ["O", 0.2445, 0.7115, 0.9146], ["O", 0.0496, 0.4517, 0.8122], ["Al", 0.8427, 0.9218, 0.511], ["Ti", 0.365, 0.6422, 0.8752], ["O", 0.1347, 0.2829, 0.4973], ["O", 0.1427, 0.6496, 0.474], ["O", 0.1166, 0.1201, 0.9812], ["O", 0.8471, 0.1423, 0.8882], ["O", 0.6361, 0.4115, 0.6274], ["Ti", 0.4528, 0.3906, 0.6298], ["Al", 0.0676, 0.7311, 0.6844], ["O", 0.1403, 0.4713, 0.5751], ["Ti", 0.6962, 0.5066, 0.6732], ["O", 0.2216, 0.3262, 0.7256], ["O", 0.0198, 0.7, 0.7382], ["Ti", 0.651, 0.1672, 0.7226], ["Ti", 0.1454, 0.7919, 0.7698], ["O", 0.8965, 0.9672, 0.6133], ["O", 0.9256, 0.9962, 0.4738], ["O", 0.2178, 0.318, 0.8038], ["Ti", 0.062, 0.0707, 0.8291], ["O", 0.596, 0.1223, 0.6723], ["O", 0.3514, 0.0055, 0.6728], ["O", 0.1544, 0.8644, 0.7032], ["O", 0.3498, 0.2739, 0.6505], ["O", 0.85, 0.6021, 0.8056], ["Al", 0.8417, 0.9442, 0.7676], ["O", 0.6121, 0.7911, 0.8259], ["O", 0.8476, 0.362, 0.8659], ["Ti", 0.0888, 0.0336, 0.7246], ["O", 0.0488, 0.4212, 0.8944], ["Ti", 0.8222, 0.2041, 0.8291], ["Ti", 0.4797, 0.0554, 0.6383], ["Al", 0.5623, 0.3106, 0.8054], ["Al", 0.9478, 0.2792, 0.9003], ["Al", 0.8646, 0.667, 0.7531], ["O", 0.4465, 0.3795, 0.575], ["O", 0.6732, 0.4399, 0.5417], ["O", 0.0136, 0.4906, 0.5013], ["Al", 0.2049, 0.2712, 0.6727], ["O", 0.4279, 0.2205, 0.8192], ["O", 0.0964, 0.5982, 0.6562], ["O", 0.8847, 0.0612, 0.8051], ["O", 0.1271, 0.7516, 0.8236], ["O", 0.3934, 0.6707, 0.8202], ["O", 0.6819, 0.1133, 0.4524], ["Al", 0.6121, 0.4779, 0.8943], ["O", 0.4263, 0.8186, 0.8885], ["O", 0.7553, 0.7705, 0.5853], ["O", 0.5582, 0.4647, 0.6986], ["O", 0.2471, 0.677, 0.562], ["O", 0.7072, 0.5814, 0.8687], ["O", 0.6121, 0.634, 0.9841], ["O", 0.5276, 0.9998, 0.5023], ["Al", 0.6572, 0.8754, 0.7175], ["Ti", 0.8558, 0.1104, 0.584], ["Ti", 0.359, 0.0687, 0.8132], ["O", 0.3644, 0.5242, 0.6344], ["O", 0.453, 0.9328, 0.8067], ["O", 0.6215, 0.6285, 0.4578], ["Ti", 0.8205, 0.9801, 0.899], ["O", 0.8882, 0.3082, 0.788], ["O", 0.724, 0.2189, 0.5755], ["Ti", 0.5968, 0.1116, 0.5406], ["O", 0.6871, 0.4487, 0.9425], ["O", 0.0006, 0.9547, 0.8708], ["O", 0.0984, 0.944, 0.7786], ["O", 0.6645, 0.4171, 0.7795], ["O", 0.9483, 0.2803, 0.9546], ["Ti", 0.1242, 0.5898, 0.9181], ["O", 0.5049, 0.6983, 0.5937], ["O", 0.4932, 0.1158, 0.5851], ["O", 0.7677, 0.2921, 0.7099], ["O", 0.9843, 0.3727, 0.7234], ["O", 0.5029, 0.852, 0.7219], ["O", 0.7206, 0.8832, 0.667], ["O", 0.4326, 0.8166, 0.9736], ["O", 0.4569, 0.4586, 0.4866], ["O", 0.492, 0.2381, 0.9387], ["O", 0.9531, 0.79, 0.6541], ["Ti", 0.4456, 0.2361, 0.8857], ["O", 0.9945, 0.6407, 0.5805], ["Ti", 0.9869, 0.799, 0.8522], ["O", 0.8792, 0.1883, 0.6391], ["Ti", 0.9168, 0.3104, 0.6709], ["O", 0.3133, 0.1137, 0.7606], ["Ti", 0.753, 0.3787, 0.5836], ["O", 0.7577, 0.0222, 0.5431], ["O", 0.2933, 0.2935, 0.8869], ["O", 0.448, 0.0653, 0.8733], ["O", 0.5592, 0.3531, 0.8634], ["O", 0.2364, 0.5295, 0.8689], ["Al", 0.8716, 0.9217, 0.6662], ["Ti", 0.0351, 0.4929, 0.6195], ["O", 0.5333, 0.913, 0.6247], ["Ti", 0.6296, 0.7777, 0.6209], ["Ti", 0.4694, 0.7624, 0.7822], ["Al", 0.5485, 0.4958, 0.7527], ["O", 0.7999, 0.9703, 0.9563], ["O", 0.7037, 0.0117, 0.7442], ["O", 0.9547, 0.8527, 0.5422], ["O", 0.4375, 0.4145, 0.7788], ["Ti", 0.3427, 0.8628, 0.6974], ["O", 0.3068, 0.7856, 0.7549], ["O", 0.0682, 0.1555, 0.7683], ["Ti", 0.5257, 0.9233, 0.8614], ["Ti", 0.3545, 0.6651, 0.6081], ["O", 0.8296, 0.8032, 0.8818]]}, "structure_after_r2scan": {"lattice_angstrom": [[11.229, 0.0, 0.0], [0.0, 11.229, 0.0], [0.0, 0.0, 31.569]], "sites_fractional": [["Ge", 0.0116, 0.0099, 0.4324], ["Ge", 0.2016, 0.2447, 0.4509], ["Ge", 0.0381, 0.5405, 0.4507], ["Ge", 0.2557, 0.7643, 0.459], ["Ge", 0.5448, 0.0298, 0.45], ["Ge", 0.7642, 0.2388, 0.4414], ["Ge", 0.5165, 0.5244, 0.4423], ["Ge", 0.7225, 0.7423, 0.4441], ["Ge", 0.3784, 0.1343, 0.4097], ["Ge", 0.3637, 0.6381, 0.4021], ["Ge", 0.8793, 0.1307, 0.3896], ["Ge", 0.8781, 0.6312, 0.4044], ["Si", 0.1299, 0.394, 0.4007], ["Si", 0.1385, 0.8626, 0.3996], ["Si", 0.6347, 0.38, 0.4017], ["Si", 0.6228, 0.8826, 0.3985], ["Si", 0.2555, 0.0017, 0.3602], ["Si", 0.2563, 0.5054, 0.3564], ["Si", 0.7482, 0.9989, 0.3545], ["Si", 0.7564, 0.5011, 0.3584], ["Ge", 0.011, 0.2643, 0.3548], ["Ge", 0.0033, 0.7522, 0.3567], ["Ge", 0.5033, 0.2539, 0.3596], ["Ge", 0.4985, 0.7531, 0.3569], ["Ge", 0.1264, 0.1236, 0.3112], ["Ge", 0.3736, 0.3764, 0.3112], ["Ge", 0.1264, 0.6236, 0.3112], ["Ge", 0.3736, 0.8764, 0.3112], ["Ge", 0.6264, 0.1236, 0.3112], ["Ge", 0.8736, 0.3764, 0.3112], ["Ge", 0.6264, 0.6236, 0.3112], ["Ge", 0.8736, 0.8764, 0.3112], ["Ge", 0.0014, 0.9986, 0.2658], ["Ge", 0.2486, 0.2514, 0.2658], ["Ge", 0.0014, 0.4986, 0.2658], ["Ge", 0.2486, 0.7514, 0.2658], ["Ge", 0.5014, 0.9986, 0.2658], ["Ge", 0.7486, 0.2514, 0.2658], ["Ge", 0.5014, 0.4986, 0.2658], ["Ge", 0.7486, 0.7514, 0.2658], ["Ge", 0.3736, 0.1236, 0.2213], ["Ge", 0.3736, 0.6236, 0.2213], ["Ge", 0.8736, 0.1236, 0.2213], ["Ge", 0.8736, 0.6236, 0.2213], ["Si", 0.1264, 0.3764, 0.2213], ["Si", 0.1264, 0.8764, 0.2213], ["Si", 0.6264, 0.3764, 0.2213], ["Si", 0.6264, 0.8764, 0.2213], ["Si", 0.2486, 0.9986, 0.1779], ["Si", 0.2486, 0.4986, 0.1779], ["Si", 0.7486, 0.9986, 0.1779], ["Si", 0.7486, 0.4986, 0.1779], ["Ge", 0.0014, 0.2514, 0.1778], ["Ge", 0.0014, 0.7514, 0.1778], ["Ge", 0.5014, 0.2514, 0.1778], ["Ge", 0.5014, 0.7514, 0.1778], ["Ge", 0.1264, 0.1236, 0.1334], ["Ge", 0.3736, 0.3764, 0.1334], ["Ge", 0.1264, 0.6236, 0.1334], ["Ge", 0.3736, 0.8764, 0.1334], ["Ge", 0.6264, 0.1236, 0.1334], ["Ge", 0.8736, 0.3764, 0.1334], ["Ge", 0.6264, 0.6236, 0.1334], ["Ge", 0.8736, 0.8764, 0.1334], ["Ge", 0.9986, 0.9977, 0.0884], ["Ge", 0.2537, 0.2432, 0.0873], ["Ge", 0.0011, 0.497, 0.0862], ["Ge", 0.2482, 0.7496, 0.0878], ["Ge", 0.5014, 0.9967, 0.0868], ["Ge", 0.7494, 0.2527, 0.0868], ["Ge", 0.4998, 0.4952, 0.0884], ["Ge", 0.7545, 0.7458, 0.0876], ["Ge", 0.3668, 0.1084, 0.0389], ["Ge", 0.3633, 0.6114, 0.045], ["Ge", 0.8687, 0.1176, 0.0437], ["Ge", 0.849, 0.5977, 0.038], ["Si", 0.1282, 0.3679, 0.0449], ["Si", 0.1241, 0.8769, 0.0432], ["Si", 0.6157, 0.3683, 0.042], ["Si", 0.6353, 0.8763, 0.0452], ["Si", 0.213, 0.0143, 0.995], ["Si", 0.2734, 0.4565, 0.0018], ["Si", 0.7265, 0.0202, 0.9991], ["Si", 0.6782, 0.5074, 0.9904], ["Ge", 0.0132, 0.2291, 0.003], ["Ge", 0.0013, 0.7249, 0.0099], ["Ge", 0.4994, 0.2359, 0.9974], ["Ge", 0.5085, 0.7366, 0.012], ["O", 0.5559, 0.6496, 0.762], ["O", 0.6722, 0.1953, 0.8162], ["O", 0.2469, 0.9553, 0.9504], ["O", 0.4754, 0.5636, 0.8996], ["O", 0.3832, 0.3702, 0.995], ["Ti", 0.9291, 0.499, 0.849], ["O", 0.9677, 0.1724, 0.5535], ["O", 0.9131, 0.3976, 0.57], ["O", 0.6701, 0.9746, 0.882], ["O", 0.7603, 0.8129, 0.4902], ["O", 0.1326, 0.1091, 0.4389], ["Ti", 0.9787, 0.3156, 0.5213], ["O", 0.0452, 0.2175, 0.8575], ["Ti", 0.7432, 0.7112, 0.8426], ["O", 0.1285, 0.136, 0.6858], ["O", 0.7982, 0.5412, 0.7263], ["Ti", 0.0612, 0.3233, 0.7706], ["O", 0.9283, 0.9827, 0.7165], ["O", 0.0728, 0.3481, 0.6489], ["Ti", 0.3369, 0.2876, 0.7654], ["O", 0.5282, 0.2305, 0.7493], ["O", 0.8618, 0.2909, 0.4822], ["O", 0.3233, 0.7624, 0.6534], ["Ti", 0.9155, 0.798, 0.5909], ["Al", 0.3302, 0.8341, 0.9351], ["O", 0.0395, 0.6748, 0.9597], ["Ti", 0.1139, 0.599, 0.543], ["O", 0.8552, 0.4484, 0.6447], ["O", 0.2046, 0.4998, 0.9593], ["O", 0.9944, 0.6345, 0.8773], ["O", 0.7729, 0.8, 0.7443], ["O", 0.6249, 0.1153, 0.9901], ["O", 0.6618, 0.6589, 0.6597], ["Ti", 0.1786, 0.3753, 0.8601], ["O", 0.8967, 0.8298, 0.8051], ["Al", 0.8037, 0.3964, 0.753], ["O", 0.5591, 0.2429, 0.512], ["Al", 0.5274, 0.3886, 0.5283], ["O", 0.2165, 0.0505, 0.8401], ["O", 0.2436, 0.7109, 0.916], ["O", 0.0459, 0.4511, 0.814], ["Al", 0.842, 0.9265, 0.5121], ["Ti", 0.3606, 0.6429, 0.8756], ["O", 0.1306, 0.2858, 0.4987], ["O", 0.1406, 0.6472, 0.4764], ["O", 0.12, 0.1201, 0.9854], ["O", 0.8491, 0.1404, 0.8889], ["O", 0.63, 0.4149, 0.6288], ["Ti", 0.4491, 0.3914, 0.629], ["Al", 0.0646, 0.7316, 0.6845], ["O", 0.1379, 0.4714, 0.576], ["Ti", 0.6912, 0.5102, 0.6742], ["O", 0.2157, 0.3303, 0.7273], ["O", 0.0164, 0.702, 0.7383], ["Ti", 0.6486, 0.1675, 0.7222], ["Ti", 0.1445, 0.7929, 0.7691], ["O", 0.8982, 0.9705, 0.614], ["O", 0.9272, 0.0064, 0.4772], ["O", 0.2161, 0.3202, 0.8048], ["Ti", 0.0616, 0.0724, 0.8294], ["O", 0.59, 0.1253, 0.6722], ["O", 0.3495, 0.0064, 0.6735], ["O", 0.1523, 0.8643, 0.7033], ["O", 0.3451, 0.2796, 0.6521], ["O", 0.8497, 0.6071, 0.8068], ["Al", 0.8396, 0.9464, 0.7677], ["O", 0.6089, 0.793, 0.8278], ["O", 0.8476, 0.3613, 0.868], ["Ti", 0.0879, 0.0335, 0.7251], ["O", 0.0475, 0.4228, 0.8964], ["Ti", 0.8196, 0.2036, 0.8306], ["Ti", 0.4759, 0.0561, 0.638], ["Al", 0.5612, 0.3103, 0.8066], ["Al", 0.9486, 0.2782, 0.9016], ["Al", 0.8615, 0.6692, 0.7535], ["O", 0.4412, 0.3799, 0.5744], ["O", 0.6694, 0.4447, 0.5434], ["O", 0.0082, 0.4911, 0.5029], ["Al", 0.2002, 0.2759, 0.674], ["O", 0.4244, 0.2232, 0.8205], ["O", 0.0908, 0.5973, 0.6571], ["O", 0.8823, 0.0618, 0.806], ["O", 0.127, 0.7525, 0.8231], ["O", 0.387, 0.6758, 0.8207], ["O", 0.6814, 0.1116, 0.457], ["Al", 0.6088, 0.4793, 0.8959], ["O", 0.4228, 0.8214, 0.8893], ["O", 0.7578, 0.7732, 0.5866], ["O", 0.5587, 0.4674, 0.7015], ["O", 0.2466, 0.6763, 0.5625], ["O", 0.7075, 0.5804, 0.8705], ["O", 0.6094, 0.6324, 0.9867], ["O", 0.5244, 0.0002, 0.5041], ["Al", 0.6556, 0.877, 0.7174], ["Ti", 0.8537, 0.1152, 0.5855], ["Ti", 0.358, 0.0714, 0.8136], ["O", 0.3671, 0.5282, 0.6354], ["O", 0.4512, 0.9348, 0.8075], ["O", 0.6201, 0.6323, 0.4603], ["Ti", 0.8192, 0.9782, 0.8999], ["O", 0.8851, 0.3078, 0.7899], ["O", 0.7215, 0.2234, 0.577], ["Ti", 0.5963, 0.1131, 0.5402], ["O", 0.6808, 0.448, 0.9444], ["O", 0.0013, 0.9535, 0.8704], ["O", 0.1028, 0.947, 0.7788], ["O", 0.6655, 0.4162, 0.7817], ["O", 0.9512, 0.2763, 0.9558], ["Ti", 0.1241, 0.5862, 0.9198], ["O", 0.5071, 0.7007, 0.5935], ["O", 0.4938, 0.1193, 0.5856], ["O", 0.7643, 0.2918, 0.7114], ["O", 0.9763, 0.3757, 0.7252], ["O", 0.5018, 0.8518, 0.7226], ["O", 0.7203, 0.8873, 0.6673], ["O", 0.4327, 0.8164, 0.974], ["O", 0.4548, 0.4641, 0.4879], ["O", 0.4892, 0.2385, 0.9404], ["O", 0.9513, 0.7924, 0.6546], ["Ti", 0.4442, 0.2373, 0.8871], ["O", 0.9949, 0.643, 0.5812], ["Ti", 0.9867, 0.7989, 0.8514], ["O", 0.8742, 0.1889, 0.6415], ["Ti", 0.9134, 0.3138, 0.6718], ["O", 0.3126, 0.1187, 0.7612], ["Ti", 0.7499, 0.3824, 0.5848], ["O", 0.7563, 0.0246, 0.5451], ["O", 0.2905, 0.2928, 0.8886], ["O", 0.4471, 0.0672, 0.8745], ["O", 0.5557, 0.3549, 0.8651], ["O", 0.2352, 0.5276, 0.8704], ["Al", 0.8712, 0.9244, 0.6663], ["Ti", 0.0297, 0.495, 0.619], ["O", 0.5308, 0.9133, 0.6265], ["Ti", 0.63, 0.7799, 0.6212], ["Ti", 0.467, 0.7648, 0.7828], ["Al", 0.5507, 0.4975, 0.7555], ["O", 0.8006, 0.9693, 0.9573], ["O", 0.7014, 0.0141, 0.7445], ["O", 0.9566, 0.8573, 0.5426], ["O", 0.4383, 0.4158, 0.7807], ["Ti", 0.3424, 0.8621, 0.6968], ["O", 0.306, 0.7874, 0.7545], ["O", 0.0663, 0.1575, 0.7697], ["Ti", 0.5232, 0.9248, 0.8625], ["Ti", 0.3564, 0.6671, 0.6073], ["O", 0.8279, 0.8031, 0.8817]]}, "definitions": "The barrier for holes is the channel's valence edge less the insulator's, and that for electrons is the insulator's conduction edge less the channel's. By our own rule, the glass's valence edge passes over one filled level for every 20 anions, which in oxides usually puts it 0.2 to 0.7 eV under the highest, and with nitrogen can put it further. Its conduction edge passes over up to as many empty levels that are spread over fewer than ten atoms.", "run_times": ["r²SCAN and HSE06 on the channel's crystal in our DFT code (8 atoms): 227 s on 16 vCPUs (AMD EPYC).", "melt, quench and vibrations of the glass with PET-MAD, 6 runs (114 atoms): 1,011 to 3,259 s each on 4 vCPUs (AMD EPYC, Intel Xeon).", "r²SCAN relaxation of the glass in our DFT code, 6 runs (114 atoms): 155 to 1,145 s each on 16 vCPUs (AMD EPYC, Intel Xeon).", "levels of the glass in our DFT code, once with HSE06 and twice with dielectric-dependent PBE0, 6 runs (114 atoms): 428 to 789 s each on 16 vCPUs (AMD EPYC, Intel Xeon).", "melt and quench of the insulator on the channel with PET-MAD, 10 runs (235 atoms): 754 to 1,261 s each on 16 vCPUs (Intel Xeon).", "r²SCAN relaxation of the stack in our DFT code, 10 runs (235 atoms): 223 to 607 s each on 16 vCPUs (Intel Xeon)."]}